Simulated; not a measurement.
{"formula": "Sr2SnSe2S2", "space_group": "P2_1/m", "property": "Mössbauer parameters", "of": {"nucleus": "119Sn"}, "method": {"name": "r²SCAN+rVV10", "program": "dft", "known_error": "In our tests its isomer shifts missed 27 measured ones by 0.12 mm/s on average, and its splittings were typically a quarter off, and too large for tin(II)."}, "notes": ["The parameters are for atoms at rest. Velocities are for the γ ray of 23.87 keV. The splitting has the sign of eQVzz, for the excited level's tabulated quadrupole moment Q of −132 mb (Stone, IAEA, INDC(NDS)-0833, 2021).", "The isomer shift is against CaSnO₃ or SnO₂, from the density at the nucleus by a straight line that is fitted to the measured shifts of 27 sites. How well it ranks similar crystals hasn't been tested.", "Spin–orbit coupling is left out, which can move the gradients at and beside Sn. In our tests it moved some heavy elements' by next to nothing, and Bi's in Bi₂Se₃ by over half.", "Where the asymmetry is near 1, the signs and Vzz's axis say little.", "The remaining notes are on the crystal's structure and ground state.", "The gap in r²SCAN+rVV10 is typically 20 to 30% too narrow, by our tests."], "caution": "The crystal's structure or ground state is in some doubt; see the notes after the results.", "values": {"sites": {"Sn": {"isomer_shift_mm_per_s": 1.34, "quadrupole_splitting_mm_per_s": -0.29, "Vzz_1e21_V_per_m2": 3.14, "asymmetry": 0.91, "Vzz_axis": "along b"}}}, "structure": {"cell": {"a": 7.109, "b": 6.882, "c": 8.317, "beta": 107.14}, "sites": [["Sr", "2e", 0.2206, 0.25, 0.0589], ["Sr", "2e", 0.2201, 0.25, 0.5516], ["Sn", "2e", 0.7567, 0.25, 0.1888], ["Se", "2e", 0.5773, 0.25, 0.4035], ["Se", "2e", 0.5699, 0.25, 0.8848], ["S", "4f", 0.005, 0.4923, 0.7508]], "relaxed_in": "r²SCAN+rVV10", "starting_structure": "a guess, made by putting other elements into a known structure and scaling its cell"}, "ground_state": {"method": "r²SCAN+rVV10", "program": "dft", "energy_above_hull_meV_per_atom": 40, "magnetic_order": "none"}, "notes_on_the_results": {"notes": ["By Löwdin's projections, Sn's valence shell holds 1.12 s and 2.10 p electrons, of which the p orbital along the axis of Vzz holds 0.68 electrons, and the two across it 0.71 each on average. These counts move charge from anions to cations, so they compare only between sites with like neighbours, and to about 0.03 electron. In our tests an imbalance of under 0.2 electron followed the gradient poorly. In a few test crystals an s electron was worth about +3.6 mm/s of shift, and a p electron −0.4.", "The remaining notes are on the crystal's structure and ground state.", "The crystal's relaxation moved far from the starting structure."]}, "run_times": {"this_property": ["r²SCAN+rVV10 single point with electric field gradients (14 atoms, 96 k-points): 13 s on 16 vCPUs (AMD EPYC).", "r²SCAN+rVV10 single point (14 atoms, 96 k-points): 20 s on 16 vCPUs (AMD EPYC).", "Together these used 8.8 vCPU-minutes."]}}